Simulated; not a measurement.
{"formula": "Sr3Pt2In3", "space_group": "C2/m", "property": "Bader charges", "method": {"name": "r²SCAN, with Bader's analysis of the density", "program": "our DFT code", "known_error": "In our tests on over 100 crystals, our DFT code's and VASP's mean charges of an element differed by 0.01 e in the median, and by about 0.3 e at most, in perchlorates, where our DFT code's match a calculation with all the electrons."}, "notes": ["Sites are numbered by element in the order of the structure's list, and are given only where an element's atoms differ by 0.05 e or more.", "A Bader charge is not an oxidation state: in a salt it's usually smaller, and in an alloy it also counts how the atoms share the space.", "Our own script averages the atoms' charges, and gives any maximum of the density on a bond between two like atoms of a non-metal or metalloid to those atoms.", "Electrons between the atoms, as in an electride, count as an atom's unless the density has a maximum there.", "The values leave out spin–orbit coupling."], "values": {"mean_charges_e": {"Sr": 1.35, "Pt": -1.3, "In": -0.48}, "charges_of_unlike_sites_e": {"In1": -1.15, "In2": -0.15}, "mean_basin_volumes_Å3": {"Sr": 21.0, "Pt": 29.1, "In": 35.8}}, "structure": {"cell": {"a": 17.959, "b": 4.574, "c": 5.676, "beta": 101.24}, "sites": [["Sr", "2a", 0, 0, 0], ["Sr", "4i", 0.1625, 0, 0.5776], ["Pt", "4i", 0.22, 0, 0.1012], ["In", "2d", 0, 0.5, 0.5], ["In", "4i", 0.3586, 0, 0.9316]], "relaxed_in": "r²SCAN", "starting_structure": "a calculated one from the Alexandria database"}, "ground_state": {"method": "r²SCAN", "program": "our DFT code", "energy_above_hull_meV_per_atom": 67, "magnetic_order": "none"}, "run_times": {"this_property": ["Our DFT code, r²SCAN single point with Bader charges (8 atoms, 405 k-points): 17 s on 16 vCPUs (Intel Xeon)."]}}